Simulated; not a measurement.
{"formula": "MgCd3S4", "space_group": "P-43m", "property": "point defect", "of": {"defect": "F on S's site"}, "method": {"name": "r²SCAN+rVV10 supercell at one k-point, searched from several starting structures in PBEsol, corrected for its size, and set against HSE06's band edges", "program": "VASP 6.6.1, with our DFT code for the band edges and the permittivity, and pydefect 0.10.1 for the correction", "known_error": "Twenty donors' levels were 0.15 eV from measured ones on average, but the seven deeper than 0.1 eV were 0.4 off and the worst 1.4; formation energies were 0.5 eV off for Schottky and Frenkel pairs, nearly all in halides, and a like calculation of neutral oxygen vacancies was 0.8 eV off."}, "notes": ["Charges from +1 to −1 were calculated, in a supercell of 48 atoms whose images lie 10.0 Å apart. There, at one mean-value k-point, away from Γ, VASP relaxed 13 defect structures with PBEsol, and then, with r²SCAN+rVV10, the best at each charge that the defect held. A relaxation stops, often at its first step in the second functional, once it is predicted to gain under 4 meV more in the first or 8 meV in the second, and that gain is counted. One that runs out of steps may have up to 50 meV left. The size correction (after Kumagai and Oba) uses a static permittivity of 8.1.", "The remaining notes are on the crystal's structure and ground state.", "The gap in r²SCAN+rVV10 is typically 20 to 30% too narrow, by our tests."], "caution": "Some of these results are doubtful; see the notes after them.", "structure": {"cell": {"a": 5.798}, "sites": [["Mg", "1a", 0, 0, 0], ["Cd", "3c", 0, 0.5, 0.5], ["S", "4e", 0.2435, 0.2435, 0.2435]], "relaxed_in": "r²SCAN+rVV10", "starting_structure": "a calculated one from the Alexandria database"}, "values": {"host_band_gap_eV": 2.7, "stable_charges": null, "transition_levels": [{"charges": "+1/0", "above_valence_band_eV": null, "below_conduction_band_eV": null}, {"charges": "0/-1", "above_valence_band_eV": null, "below_conduction_band_eV": null}], "formation_energy_with_fermi_level_at_valence_band_top_eV": {"+1": -0.01, "0": null, "-1": 4.39}, "formation_energy_with_fermi_level_in_mid_gap_eV": null, "growth_for_these_energies": {"favours_the_defect": "most", "chemical_potentials_from_elements_at_0_K_eV": {"F": -4.89, "S": -1.57}, "in_equilibrium_with": ["the phases into which the crystal would decompose, in its place", "elemental Cd", "solid CdS from the Materials Project", "solid MgS from the Materials Project", "solid MgF₂ from the Materials Project"]}, "unpaired_electrons": {"+1": 0, "0": 1, "-1": 0}}, "ground_state": {"method": "r²SCAN+rVV10", "program": "our DFT code", "energy_above_hull_meV_per_atom": 17, "magnetic_order": "none"}, "notes_on_the_results": {"notes": ["Aligned by the mean electrostatic potential, HSE06's valence-band top lies 0.38 eV below r²SCAN+rVV10's, and its conduction-band bottom 0.22 eV above r²SCAN+rVV10's, whose gap is 2.09 eV with the supercell's settings. Unless it is said below, a deep level stays put while those edges move, so its depth changes by that edge's shift.", "At a charge of +1, it has 1 Mg at 1.90 Å and 1 Cd at 2.49 Å, where S had 1 Mg at 2.45 Å and 3 Cd at 2.53 Å (of which 2 Cd are now 3.01 to 3.13 Å away), and lies 0.4 Å off the site. At a charge of −1, it has 1 Mg at 1.85 Å and 1 Cd at 2.24 Å, where S had 1 Mg at 2.45 Å and 3 Cd at 2.53 Å (of which 2 Cd are now 3.00 Å away), and lies 1.3 Å off the site. At a charge of 0 the defect has the localised electron. It is shared by two Cd, which close from 4.66 to 3.24 Å and hold 21% of its orbital each.", "These energies put the crystal 17 meV per atom above its competing phases of other formulas, which is within the functional's error, so it is taken as level with them, which narrows the chemical potentials' range or fixes them.", "The following capture's numbers are only for information, and aren't settled, since the energy of one of its two charges isn't. At a charge of 0 the defect can capture a hole from the valence-band top, which frees 2.19 eV. The atoms then move, by 12.2 amu^½ Å in mass-weighted distance, and give 1.06 eV to phonons, so the emission peaks at 1.14 eV. Of that relaxation, 0.14 eV is the correction for the cell's size, mostly for the ions' polarisation beyond it. The motion and its forces are only those within the cell. By the forces that set off that motion, the phonons' mean energy is 19 meV, and so the Huang–Rhys factor is 56. That makes the band 0.33 eV wide at half its height in the cold, and 0.56 eV at 300 K. The two states' parabolas cross 0.31 eV up, which is the classical barrier to capture without light. Any error in HSE06's gap passes into these energies.", "At a charge of 0 the electron is loosely trapped. In our tests such ones came out up to 1.1 eV deeper than in HSE06, so that charge's energy and levels aren't settled. That charge may be the lowest in mid-gap, so the energy there isn't settled.", "These numbers aren't settled, and are only for information. The charges that came out stable are +1, 0 and −1. With the Fermi level at the valence-band top, the formation energy came out at 2.18 eV at a charge of 0. A localised carrier's energy is from an orbital of the distorted cell without it, and moves with its band edge from r²SCAN to HSE06. Counted from the valence-band top, the runs put the level (+1/0) at 2.19 eV and the level (0/−1) at 2.21 eV. In mid-gap the formation energy came out at 1.34 eV.", "F₂ is taken as no richer than at 1000 K and 1 bar, and all else is at 0 K. With the Fermi level less than 0.01 eV above the valence-band top its energy is below zero, so it would form until it had pushed the Fermi level back.", "Only the nearest neighbours are listed, so longer bonds may be left out. HSE06 often makes so wide a gap too narrow, by a few tenths of an eV or, in the widest, by over 2 eV, so levels may lie further from one edge or both than is given, and one just inside the true gap may be missed. The edges' error also passes into the formation energies of charged states, and of those with a shallow or localised carrier."]}, "run_times": {"this_property": ["Our DFT code, r²SCAN single point, 2 runs (8 atoms): 6 s (54 k-points) and 8 s (256 k-points) on 4 vCPUs (AMD EPYC).", "Our DFT code, r²SCAN single point with band energies, 3 runs (8 atoms): from 7 s (54 k-points, bands at 2 k-points) to 9 s (54 k-points, bands at 19 k-points) on 4 vCPUs (AMD EPYC), summing to 24 s.", "Our DFT code, HSE06 single point (8 atoms, 54 k-points): 14 s on 16 vCPUs (AMD EPYC).", "Our DFT code, r²SCAN DFPT Γ-point phonons, permittivity and Born charges with their ground state (8 atoms, 5×5×5 k-mesh, further k-points of its own for the field's response): 25 s on 16 vCPUs (AMD EPYC).", "pydefect, finite-size charge corrections, 20 runs: 1 to 5 s each on 4 vCPUs (AMD EPYC), summing to 46 s.", "Its runs, timed or not, include those on the perfect crystal, and any on an element, but not those behind its hull of competing phases."]}}